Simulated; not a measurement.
{"formula": "TmPtAl", "space_group": "Pnma", "property": "plasma frequency and Fermi velocity", "method": {"name": "r²SCAN", "program": "Our DFT code and BoltzTraP2 26.3.1", "known_error": "In our tests on 28 metals, its plasma frequencies missed the measured ones by 13% in the median and were mostly too high, most of all in the magnets Fe and FeSn, at 1.7 and 2.6 times the measured."}, "notes": ["BoltzTraP2 interpolated the bands from 1078 irreducible k-points. The sums over the Fermi surface are at 300 K, without spin–orbit coupling. The plasma frequency is Drude's, unscreened. All electrons are taken to have one mean free path λ, which isn't calculated. Correlations that make electrons heavier are left out.", "The remaining notes are on the crystal's structure and ground state.", "Tm is calculated as trivalent, with its 4f electrons held in the core, so their moment and levels are left out. Its PAW file is pslibrary's, regenerated with an added f projector that was set by agreement with VASP.", "The ground state's values with spin–orbit coupling are our DFT code's without it, plus the changes that VASP finds in r²SCAN, since our DFT code can't add it with our PAW files that hold 4f electrons in the core."], "caution": "The crystal's structure or ground state is in some doubt; see the notes after the results.", "values": {"plasma_frequency_eV": 3.78, "rms_fermi_velocity_1e5_m_per_s": 5.12, "resistivity_times_mean_free_path_1e-16_ohm_m2": 19.3, "lowest_plasma_frequency_eV": 3.03, "highest_plasma_frequency_eV": 4.12, "resistivity_times_mean_free_path_along_best_axis_1e-16_ohm_m2": 16.4, "resistivity_times_mean_free_path_along_worst_axis_1e-16_ohm_m2": 25.9}, "structure": {"cell": {"a": 6.77, "b": 4.366, "c": 7.681}, "sites": [["Tm", "4c", 0.0292, 0.25, 0.1808], ["Pt", "4c", 0.2688, 0.25, 0.8817], ["Al", "4c", 0.1435, 0.25, 0.5626]], "relaxed_in": "r²SCAN", "starting_structure": "a calculated one from the Materials Project"}, "ground_state": {"method": "r²SCAN", "program": "our DFT code", "energy_above_hull_meV_per_atom": 0, "magnetic_order_without_4f_moments": "none"}, "notes_on_the_results": {"notes": ["The plasma frequency is 4.12 eV along a, 4.10 along b and 3.03 along c, with a root mean square of 3.78. On their own k-mesh, these sums have 0.40 states per eV and atom at the Fermi level.", "The resistivity times λ is 16.4 × 10⁻¹⁶ Ω m² along b, 17.8 along a and 25.9 along c, with a harmonic mean of 19.3.", "The remaining notes are on the crystal's structure and ground state.", "Learned potentials relaxed some other structures of this formula and put them higher, and DFT didn't calculate them, so one may still be lower."]}, "run_times": {"this_property": ["Our DFT code, r²SCAN single point with band energies, 7 runs (12 atoms, 210 k-points): from 9 s (bands at 69 k-points) to 37 s (bands at 1,078 k-points) on 16 vCPUs, summing to 2.1 min.", "BoltzTraP2, band interpolation and Boltzmann transport, 4 runs (12 atoms, 8 bands): from 5 s (69 irreducible k-points) to 16 s (1,078 irreducible k-points) on 4 vCPUs (AMD EPYC), summing to 38 s.", "Together these used 36 vCPU-minutes."]}}